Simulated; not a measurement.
{"formula": "ThP7", "space_group": "P2_12_12_1", "property": "plasma frequency and Fermi velocity", "method": {"name": "r²SCAN", "program": "The DFT code and BoltzTraP2 26.3.1", "known_error": "In our tests on 28 metals, its plasma frequencies missed the measured ones by 13% in the median and were mostly too high, most of all in the magnets Fe and FeSn, at 1.7 and 2.6 times the measured."}, "notes": ["BoltzTraP2 interpolated the bands from 176 irreducible k-points. The sums over the Fermi surface are at 300 K, without spin–orbit coupling. The plasma frequency is Drude's, unscreened. All electrons are taken to have one mean free path λ, which isn't calculated. Correlations that make electrons heavier are left out."], "values": {"plasma_frequency_eV": 2.97, "rms_fermi_velocity_1e5_m_per_s": 7.64, "resistivity_times_mean_free_path_1e-16_ohm_m2": 44.5, "lowest_plasma_frequency_eV": 0.92, "highest_plasma_frequency_eV": 4.76, "resistivity_times_mean_free_path_along_best_axis_1e-16_ohm_m2": 18.9, "resistivity_times_mean_free_path_along_worst_axis_1e-16_ohm_m2": 247}, "structure": {"cell": {"a": 5.678, "b": 10.26, "c": 10.45}, "sites": [["Th", "4a", 0.1367, 0.0124, 0.3305], ["P", "4a", 0.0107, 0.7573, 0.4995], ["P", "4a", 0.0482, 0.766, 0.7135], ["P", "4a", 0.0545, 0.0516, 0.0505], ["P", "4a", 0.1371, 0.5588, 0.7414], ["P", "4a", 0.1812, 0.7472, 0.2042], ["P", "4a", 0.2089, 0.5514, 0.9488], ["P", "4a", 0.2317, 0.2421, 0.5006]], "relaxed_in": "r²SCAN", "starting_structure": "a calculated one from the Materials Project"}, "ground_state": {"method": "r²SCAN", "program": "dft", "energy_above_hull_meV_per_atom": 29, "magnetic_order": "none"}, "notes_on_the_results": {"notes": ["The plasma frequency is 4.76 eV along a, 1.74 along b and 0.92 along c, with a root mean square of 2.97. On their own k-mesh, these sums have 0.11 states per eV and atom at the Fermi level.", "The resistivity times λ is 18.9 × 10⁻¹⁶ Ω m² along a, 94.5 along b and 247 along c, with a harmonic mean of 44.5."]}, "run_times": {"this_property": ["r²SCAN single point with band energies, 5 runs (32 atoms, 72 k-points): from 35 s (bands at 35 k-points) to 2.5 min (bands at 320 k-points) on 16 vCPUs (AMD EPYC), summing to 7.9 min.", "BoltzTraP2, band interpolation and Boltzmann transport, 3 runs (32 atoms, 8 bands): from 2 s (35 irreducible k-points) to 3 s (72 irreducible k-points) on 4 vCPUs (AMD EPYC), summing to 7 s.", "Together these used 2.1 vCPU-hours."]}}